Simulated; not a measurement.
{"formula": "PdPaS3", "space_group": "P2_1/c", "property": "relaxed structure and formation energy", "method": {"name": "r²SCAN", "program": "dft", "known_error": "On compounds of Pa to Cm in our tests, with or without rVV10, it missed over 50 measured formation enthalpies by 0.07 to 0.08 eV per atom and 147 volumes by 2.2% on average. Its competing phases and elements may have used any of our builds. Put on one zero, their energies agreed within 0.13 meV per atom in nine of ten, but about one magnetic run in fifty ended in another state."}, "notes": ["The values with spin–orbit coupling rest on a further run, with no atom moved and the spins started along c. All the others leave it out. With Pa to Cm we haven't tested the coupling's effect on the formation energy against measurement, and it can differ much between functionals and between programs.", "The hull is built from a list of measured and predicted phases of these elements, in the same method. Most of those were relaxed by a learned potential and then loosely by DFT, which in a few left the potential's cell as it was.", "In our tests the cohesive energies of 22 transition metals missed by 0.4 eV per atom on average, and a compound carries its elements' errors in proportion.", "In our tests the cohesive energies of Th to Cm missed by up to 1 eV per atom.", "A label such as S1 counts that element's sites, in the structure's order.", "Our list of phases has no other structure of this formula, so none was compared.", "Few compounds of Pa have been made, so a missing competing phase is likelier than usual.", "Protactinium has no stable isotope, so this crystal is radioactive.", "Its gap is called direct or indirect in the zone of the magnetic cell, which is twice as large as the crystal's primitive cell and folds its bands.", "r²SCAN can choose the wrong magnetic order, or give one to a crystal that really has none."], "caution": "Some of these results are doubtful; see the notes after them.", "structure": {"cell": {"a": 7.231, "b": 7.626, "c": 8.53, "beta": 108.35}, "sites": [["Pd", "4e", 0.0873, 0.1907, 0.4407], ["Pa", "4e", 0.2276, 0.625, 0.4201], ["S", "4e", 0.1118, 0.5663, 0.7003], ["S", "4e", 0.2335, 0.5666, 0.1062], ["S", "4e", 0.3971, 0.1835, 0.9973]], "relaxed_in": "r²SCAN", "before_relaxation": {"source": "a calculated one from the Alexandria database", "space_group": "P2_1/c", "cell": {"a": 7.278, "b": 7.65, "c": 8.542, "beta": 108.42}, "sites": [["Pd", "4e", 0.0914, 0.1933, 0.4389], ["Pa", "4e", 0.2258, 0.6218, 0.42], ["S", "4e", 0.1117, 0.5665, 0.7015], ["S", "4e", 0.2268, 0.5691, 0.1031], ["S", "4e", 0.4, 0.1834, 0.9971]]}}, "values": {"formation_energy_eV_per_atom": -1.279, "energy_above_hull_meV_per_atom": 67, "cohesive_energy_eV_per_atom": 5.15, "band_gap_eV": 0.15, "gap_is_direct": false, "least_direct_gap_eV": 0.23, "density_g_per_cm3": 6.45, "volume_Å3_per_atom": 22.32, "magnetic_order": "antiferromagnetic", "kind_of_order_is_decided_in_this_method": true, "net_moment_μB_per_formula_unit": 0.0, "formation_energy_with_spin_orbit_eV_per_atom": -1.285, "band_gap_with_spin_orbit_eV": 0.11, "dimensions_of_bonding": 3, "is_polar": false, "nearest_neighbours_Å": {"Pd–S": 2.34, "Pa–S": 2.62}, "neighbours": {"Pd": "5 S (4 at 2.34 to 2.45 and 1 at 2.88 Å) and 2 Pa at 3.21 and 3.24 Å", "Pa": "7 S at 2.62 to 2.96 Å and 2 Pd at 3.21 and 3.24 Å", "S1": "2 Pd at 2.42 and 2.88 Å and 3 Pa (1 at 2.76, 1 at 2.81 and 1 at 2.96 Å)", "S2": "2 Pd at 2.42 and 2.45 Å (90° apart) and 2 Pa at 2.73 and 2.83 Å", "S3": "1 Pd at 2.34 Å and 2 Pa at 2.62 and 2.64 Å"}, "shortest_distances_of_other_pairs_Å": {"Pd–Pd": 3.45}, "lowest_mixture_of_other_formulas": [{"formula": "Pd3PaS4", "space_group": "Pm-3n", "share_of_atoms": 0.533, "formation_energy_eV_per_atom": -0.977, "structure_is_by_analogy": true}, {"formula": "Pa2S5", "space_group": "C2/c", "share_of_atoms": 0.467, "formation_energy_eV_per_atom": -1.766, "structure_is_from": "Alexandria"}], "energy_above_that_mixture_meV_per_atom": 67}, "notes_on_the_results": {"notes": ["DFT reaches this structure both by itself and after a learned potential has taken the relaxation's first steps. No distortion of lower symmetry was looked for, except any that an order of spins or orbitals brings, so the crystal may be unstable against one.", "Through its 5 S, Pd shares a face with 1 Pa, edges with 1 Pd and 3 Pa, and corners with 2 Pd (Pd–S–Pd 136°) and 3 Pa. Through its 7 S, Pa shares a face with 1 Pd, edges with 3 Pd and 4 Pa, and corners with 3 Pd and 2 Pa.", "The formation energy is relative to fcc Pd (ferromagnetic in r²SCAN, unlike the real metal; the moments lower that metal by about 10 meV per Pd atom), tetragonal Pa and orthorhombic S₈.", "Spin–orbit coupling changes the gap by at most a third, and on average narrows the direct gaps by under a third of the least one, so the bands are taken not to be inverted by it. Its band edges weren't searched for again with spin–orbit coupling, so its gap with that may be too wide.", "In r²SCAN, a gap as narrow as this crystal's is often half the real one, or less."]}, "run_times": {"relaxation_and_ground_state": ["The learned potential PET-MAD, first guess at the structure, which DFT may not use (20 atoms): 19 s on 4 vCPUs (AMD EPYC).", "r²SCAN single point, 2 runs (20 atoms, 24 k-points, spin-polarised): 44 to 56 s each on 4 vCPUs (Intel Xeon).", "r²SCAN single point, 57 runs: from 19 s to 1.9 min (both of those: 20 atoms, 120 k-points, spin-polarised, light settings) on 16 vCPUs, summing to 63 min.", "r²SCAN relaxation, 4 runs (spin-polarised): from 35 s (20 atoms, 36 k-points, 5 steps) to 1.7 min (20 atoms, 100 k-points, 7 steps) on 16 vCPUs (Intel Xeon), summing to 4.5 min.", "r²SCAN single point with band energies, 4 runs (40 atoms, spin-polarised): from 43 s (12 k-points, bands at 15 k-points) to 4.5 min (96 k-points, bands at 72 k-points) on 16 vCPUs, summing to 10 min.", "r²SCAN+SOC single point with band energies (40 atoms, 12 k-points, bands at 15 k-points): 1.9 min on 16 vCPUs (AMD EPYC).", "Together these used 21 vCPU-hours."]}}